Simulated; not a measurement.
{"formula": "Cd2OTe", "space_group": "I-42d", "property": "second-order optical susceptibility", "method": {"name": "r²SCAN perturbation theory to third order, for the electrons at low frequency with the ions held", "program": "The DFT code, with our own scripts for the figures over directions", "known_error": "The error of these figures isn't known, since our tests against measurement counted no such run."}, "notes": ["The response has local fields but no excitons, and keeps r²SCAN's own gap, which is about 0.1 eV on its k-mesh, though a mesh can miss the band edges.", "A direction in square brackets is a lattice vector's.", "The remaining notes are on the crystal's structure and ground state.", "The gap of an oxide of Zn, Cd, In or tetravalent Sn in r²SCAN is often half the real one."], "caution": "Some of these results are doubtful; see the notes after them.", "values": {"powder_d_pm_per_V": null, "largest_d_with_pump_and_harmonic_polarised_alike_pm_per_V": null}, "structure": {"cell": {"a": 5.796, "c": 11.328}, "sites": [["Cd", "8d", 0.1557, 0.25, 0.125], ["O", "4a", 0, 0, 0], ["Te", "4b", 0, 0, 0.5]], "relaxed_in": "r²SCAN", "starting_structure": "a calculated one from the Alexandria database"}, "ground_state": {"method": "r²SCAN", "program": "dft", "energy_above_hull_meV_per_atom": 125, "magnetic_order": "none"}, "notes_on_the_results": {"notes": ["This run failed a check, so its figures are only in these notes, as calculated, and aren't given as values. In r²SCAN the gap is only 0.07 eV, under our limit of 0.3 eV, below which a response of third order may be far off. In r²SCAN the least direct gap is only 0.18 eV, under our limit of 0.7 eV, below which a response of third order depends strongly on the gap, and may not be converged.", "d = χ⁽²⁾/2 in pm/V, with x, y and z along a, b and c: d₁₄ = −266, and symmetry gives the rest.", "Kurtz and Perry's root mean square over orientations, as for a powder, is 225 pm/V. With the pump and its harmonic polarised alike, d reaches 307 pm/V, along [221].", "The electrons' refractive index at low frequency is 2.891 for light polarised across c and 3.394 along it. Miller's ratio, the powder's d over the cube of the mean susceptibility of 8.41, is 0.377 pm/V. The run bounds its own numerical error at 2.07 pm/V in an entry of d.", "Spin–orbit coupling, which this response leaves out, closes the crystal's calculated gap, and if it closes the real one these values don't hold.", "The remaining notes are on the crystal's structure and ground state.", "Spin–orbit coupling takes the ground state's density of states at the Fermi level from 0.00 to 0.05 per eV per atom."]}, "run_times": {"this_property": ["r²SCAN DFPT Raman tensors and χ⁽²⁾ with their ground state (8 atoms, 4×4×4 k-mesh, 13×13×13 k-mesh for the density and further k-points of its own for the field's response): 5.3 min on 16 vCPUs (AMD EPYC)."]}}